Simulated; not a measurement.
{"formula": "Zr3CBi", "space_group": "Cmcm", "property": "orbital make-up of the electronic states", "method": {"name": "r²SCAN, with Löwdin's projections of the states", "program": "our DFT code", "known_error": "In our tests on 61 crystals, our DFT code and VASP agreed within 0.05 eV on a centre and 1 point on a share nine times in ten, but another choice of orbitals often changes a share by 10 to 60% of itself, and typically moves a centre by 0.1 eV, or by 0.3 for an early metal's d and 0.7 for a metal's p."}, "notes": ["Our DFT code projects the states on free atoms' orbitals, made orthogonal by Löwdin's method, and our own script averages over energy, so counts and shares are approximate.", "A shell's centre is the mean energy of the middle 80% of its filled states, over all its element's atoms, and its marks are the means around their 10% and 90% points. Its count includes its share of the bonds, so a formally empty shell has one too.", "Energies are from the Fermi level, and states are counted down to −17 eV. A shell may have gaps between its marks, so its centre is a mean and needn't be a level. Weight in a distant band can pull a mark far out, and the centre too.", "Densities of states are of both spins, and are converged to about 5%, except beside narrow peaks and in dips. Those at the Fermi level are averaged over about 0.1 eV, so beside a steep edge they take in its tail.", "The rest of the states lies in shells that aren't named, such as most elements' outer s, or in no orbital, as between the atoms. Most metals' empty p shells aren't projected on, so their neighbours' counts and shares take in part of that weight.", "These states are calculated without spin–orbit coupling, which would split Bi 6p."], "structure": {"cell": {"a": 3.588, "b": 12.021, "c": 9.047}, "sites": [["Zr", "4c", 0, 0.0451, 0.25], ["Zr", "8f", 0, 0.3803, 0.0463], ["C", "4a", 0, 0, 0], ["Bi", "4c", 0, 0.7464, 0.25]], "relaxed_in": "r²SCAN", "starting_structure": "a calculated one from the Open Quantum Materials Database"}, "values": {"filled_shells": {"Zr 4d": {"electrons_per_atom": 3.0, "centre_eV": -2.21, "lower_mark_eV": null, "upper_mark_eV": -0.4}, "C 2p": {"electrons_per_atom": 3.3, "centre_eV": -3.24, "lower_mark_eV": -4.6, "upper_mark_eV": -2.3}, "Bi 6s": {"electrons_per_atom": 1.6, "centre_eV": -11.85, "lower_mark_eV": -12.5, "upper_mark_eV": -9.7}, "Bi 6p": {"electrons_per_atom": 3.6, "centre_eV": -3.56, "lower_mark_eV": -5.1, "upper_mark_eV": -1.7}}, "states_at_the_fermi_level_per_eV_per_atom": 0.45, "mean_states_per_eV_per_atom_in_ranges_from_the_fermi_level": {"−1.5 to 0 eV": 0.65, "−0.3 to 0 eV": 0.5, "0 to 0.3 eV": 0.38, "0 to 1.5 eV": 0.54}, "shares_at_the_fermi_level_percent": {"Zr 4d": 84, "Bi 6p": 7, "C 2p": 3, "the rest": 6}, "states_at_the_fermi_level_per_eV_per_atom_of_its_element": {"Zr 4d": 0.64, "C 2p": 0.066, "Bi 6s": 0.01, "Bi 6p": 0.15}}, "ground_state": {"method": "r²SCAN", "program": "our DFT code", "energy_above_hull_meV_per_atom": 0, "magnetic_order": "none"}, "notes_on_the_results": {"notes": ["Part of Zr 4d lies far down, among the s bands, which pull its lower mark down to −6.5 eV, so that isn't given as a value.", "Within 1.5 eV of the Fermi level the density of states, per eV and atom and averaged over about 0.1 eV, is highest (0.95) at −1.05 eV. It stays above half of that from −1.48 to −0.08 eV. Within 1.5 eV of the Fermi level it is lowest (0.36) at +0.25 eV."]}, "run_times": {"this_property": ["Our DFT code, r²SCAN single point with density of states (10 atoms, 400 k-points, 2,888-point k-mesh for the density of states): 38 s on 16 vCPUs (AMD EPYC)."]}}